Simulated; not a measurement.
{"series": "Films of AgZn (space group Pm-3m) with diffuse faces", "what_changes": "the face and the current's direction", "about": "These values are gathered from the members' own records, and the series may have further members that aren't given here. A pair of members is compared in the methods that have both. The methods disagree on it if two put it in opposite orders, each by more than any stated margin, and it's otherwise too close to tell if one is within that margin. Signs are counted likewise. A percentage is null where the mean size is within the margin. Agreement between methods doesn't show that they're right.", "quantities": [{"quantity": "the resistivity at 10 nm and 295 K, in µΩ cm", "methods_and_checks": ["Plane-wave PAW DFT, on perfect crystals, each at its functional's own 0 K lattice. Each film or square line is a flawless single crystal at 295 K, with the bulk's bands, and with walls that are assumed to scatter every electron diffusely. Grain boundaries, liners, surface states and confinement are left out, so the narrowest widths only show that model's limit. It's solved in the relaxation-time approximation, in which each state takes the transport time of the nearest patch of the Fermi surface in the bulk's full Boltzmann solution for scattering by phonons. A mean is over 192 evenly spread orientations, as for long grains in series. This model passed its lab check on elemental metals' films. With diffuse faces the main method differed from 16 measured rises in resistivity of thin single-crystal films, of 6 elemental metals and nearly all from one laboratory, by 39% on average (12 too low), where our limit for passing is 50%, and gave about half of the one magnet's. It differed from 12 less certain values by a factor of 1.5 on average. An earlier study of this model missed a stricter limit on more films. Lines are unchecked. No compound has a firm check. The indices count a conventional cell whose a, b and c are 3.14, 3.14 and 3.14 Å."], "members": [{"member": "(001), with the current along [100]", "r²SCAN": 9.43, "PBEsol": 9.34, "RPBE": 11.5, "r²SCAN with spin–orbit coupling": 9.5}, {"member": "(001), with the current at right angles to [100]", "r²SCAN": 9.43, "PBEsol": 9.34, "RPBE": 11.5, "r²SCAN with spin–orbit coupling": 9.5}, {"member": "(110), with the current along [001]", "r²SCAN": 8.13, "PBEsol": 8.01, "RPBE": 10.2, "r²SCAN with spin–orbit coupling": 8.22}, {"member": "(110), with the current at right angles to [001]", "r²SCAN": 8.94, "PBEsol": 8.67, "RPBE": 10.9, "r²SCAN with spin–orbit coupling": 9.06}, {"member": "(111), with the current along [10-1]", "r²SCAN": 10.0, "PBEsol": 9.72, "RPBE": 11.9, "r²SCAN with spin–orbit coupling": 10.1}, {"member": "(111), with the current at right angles to [10-1]", "r²SCAN": 10.0, "PBEsol": 9.72, "RPBE": 11.9, "r²SCAN with spin–orbit coupling": 10.1}], "agreement": {"margin": 0.09, "all methods": {"on_each_member's_sign": {"agree": 6, "disagree": 0}, "on_each_pair's_order": {"agree": 13, "disagree": 0, "too_close_to_tell": 2}}, "PBEsol against r²SCAN": {"on_each_member's_sign": {"agree": 6, "disagree": 0}, "on_each_pair's_order": {"agree": 13, "disagree": 0, "too_close_to_tell": 2}, "mean_difference": -0.188, "mean_absolute_difference_as_percent_of_the_mean_size": 2.0, "mean_absolute_difference_in_changes_between_members_as_percent_of_their_mean_size": 13.3}, "RPBE against r²SCAN": {"on_each_member's_sign": {"agree": 6, "disagree": 0}, "on_each_pair's_order": {"agree": 13, "disagree": 0, "too_close_to_tell": 2}, "mean_difference": 2.0, "mean_absolute_difference_as_percent_of_the_mean_size": 21.4, "mean_absolute_difference_in_changes_between_members_as_percent_of_their_mean_size": 11.7}, "r²SCAN with spin–orbit coupling against r²SCAN": {"on_each_member's_sign": {"agree": 6, "disagree": 0}, "on_each_pair's_order": {"agree": 13, "disagree": 0, "too_close_to_tell": 2}, "mean_difference": 0.0917, "mean_absolute_difference_as_percent_of_the_mean_size": 1.0, "mean_absolute_difference_in_changes_between_members_as_percent_of_their_mean_size": 2.8}}}]}